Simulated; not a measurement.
{"formula": "MgV3O6", "space_group": "P1", "property": "infrared spectrum", "method": {"name": "r²SCAN+U (U = 1 eV on V), from the harmonic vibrations at Γ and the Born charges, with those charges from Berry phases, and with the electronic permittivity in HSE06", "program": "dft", "known_error": "In our tests of r²SCAN on 200 measured infrared and Raman lines of 41 crystals, half of the frequencies were within 1.6% and nine in ten within 7%, soft ones worst, but no intensity was compared with a measurement; none of those tests was on a magnet."}, "notes": ["In our tests HSE06's electronic permittivity was 5% below the measured one in MnO, and 7 to 25% below PBEsol+U's in four oxides.", "By symmetry, the optical modes are 27A, seen in both Raman and infrared spectra.", "Only a few kinds of bond are examined in naming a mode's motion, so it may also stretch others.", "The lines are at their harmonic, transverse frequencies. Stability away from Γ wasn't calculated. Intensities are areas, averaged over directions and for a mole of the formula as it's written. A relative one has the largest as 100. Only the main shares of the kinetic energy are given.", "The remaining notes are on the crystal's structure and ground state.", "In our tests on oxides, the gap in r²SCAN with a U missed measured ones by 0.5 eV on average, and was about as often too wide as too narrow.", "r²SCAN+U can choose the wrong magnetic order, or give one to a crystal that really has none."], "caution": "Some of these results are doubtful; see the notes after them.", "values": {"infrared_active_lines": 27, "strongest_line_cm-1": 480, "its_intensity_km_per_mol": 1168, "total_intensity_km_per_mol": 9076, "highest_polar_longitudinal_frequency_cm-1": 776, "lines": [{"frequency_cm-1": 130, "symmetry": "A", "relative_intensity": 0, "raman_active": true, "kinetic_energy": "V 43%, Mg 37%, O 20%"}, {"frequency_cm-1": 221, "symmetry": "A", "relative_intensity": 0, "raman_active": true, "kinetic_energy": "O 84%"}, {"frequency_cm-1": 233, "symmetry": "A", "relative_intensity": 7, "raman_active": true, "kinetic_energy": "V 53%, Mg 28%, O 20%"}, {"frequency_cm-1": 247, "symmetry": "A", "relative_intensity": 21, "raman_active": true, "kinetic_energy": "V 37%, O 35%, Mg 28%"}, {"frequency_cm-1": 267, "symmetry": "A", "relative_intensity": 6, "raman_active": true, "kinetic_energy": "V 55%, O 40%"}, {"frequency_cm-1": 282, "symmetry": "A", "relative_intensity": 4, "raman_active": true, "kinetic_energy": "V 64%, O 21%"}, {"frequency_cm-1": 305, "symmetry": "A", "relative_intensity": 44, "raman_active": true, "kinetic_energy": "V 47%, O 34%, Mg 19%"}, {"frequency_cm-1": 315, "symmetry": "A", "relative_intensity": 20, "raman_active": true, "kinetic_energy": "V 49%, O 42%"}, {"frequency_cm-1": 337, "symmetry": "A", "relative_intensity": 10, "raman_active": true, "kinetic_energy": "O 50%, V 48%"}, {"frequency_cm-1": 345, "symmetry": "A", "relative_intensity": 4, "raman_active": true, "kinetic_energy": "O 61%, V 28%"}, {"frequency_cm-1": 361, "symmetry": "A", "relative_intensity": 19, "raman_active": true, "kinetic_energy": "V 60%, O 29%"}, {"frequency_cm-1": 370, "symmetry": "A", "relative_intensity": 30, "raman_active": true, "kinetic_energy": "O 59%, V 40%"}, {"frequency_cm-1": 401, "symmetry": "A", "relative_intensity": 6, "raman_active": true, "kinetic_energy": "O 81%"}, {"frequency_cm-1": 407, "symmetry": "A", "relative_intensity": 7, "raman_active": true, "kinetic_energy": "O 63%, V 31%"}, {"frequency_cm-1": 432, "symmetry": "A", "relative_intensity": 46, "raman_active": true, "kinetic_energy": "O 88%", "motion": "stretches V–O"}, {"frequency_cm-1": 444, "symmetry": "A", "relative_intensity": 40, "raman_active": true, "kinetic_energy": "O 90%", "motion": "stretches V–O"}, {"frequency_cm-1": 458, "symmetry": "A", "relative_intensity": 20, "raman_active": true, "kinetic_energy": "O 78%, Mg 16%", "motion": "stretches Mg–O"}, {"frequency_cm-1": 480, "symmetry": "A", "relative_intensity": 100, "raman_active": true, "kinetic_energy": "O 82%", "motion": "stretches V–O"}, {"frequency_cm-1": 484, "symmetry": "A", "relative_intensity": 52, "raman_active": true, "kinetic_energy": "O 76%, V 20%", "motion": "stretches V–O"}, {"frequency_cm-1": 509, "symmetry": "A", "relative_intensity": 61, "raman_active": true, "kinetic_energy": "O 43%, Mg 30%, V 27%", "motion": "stretches V–O"}, {"frequency_cm-1": 541, "symmetry": "A", "relative_intensity": 98, "raman_active": true, "kinetic_energy": "O 70%, V 30%", "motion": "stretches V–O"}, {"frequency_cm-1": 562, "symmetry": "A", "relative_intensity": 38, "raman_active": true, "kinetic_energy": "O 88%", "motion": "stretches V–O"}, {"frequency_cm-1": 581, "symmetry": "A", "relative_intensity": 96, "raman_active": true, "kinetic_energy": "O 78%, V 21%", "motion": "stretches V–O"}, {"frequency_cm-1": 609, "symmetry": "A", "relative_intensity": 9, "raman_active": true, "kinetic_energy": "O 87%", "motion": "stretches V–O and Mg–O"}, {"frequency_cm-1": 618, "symmetry": "A", "relative_intensity": 14, "raman_active": true, "kinetic_energy": "O 94%", "motion": "stretches V–O"}, {"frequency_cm-1": 659, "symmetry": "A", "relative_intensity": 17, "raman_active": true, "kinetic_energy": "O 89%", "motion": "stretches V–O and Mg–O"}, {"frequency_cm-1": 666, "symmetry": "A", "relative_intensity": 8, "raman_active": true, "kinetic_energy": "O 94%", "motion": "stretches V–O"}]}, "structure": {"cell": {"a": 5.068, "b": 4.995, "c": 5.375, "alpha": 105.96, "beta": 104.71, "gamma": 111.2}, "sites": [["Mg", "1a", 0, 0, 0], ["V", "1a", 0.4508, 0.5509, 0.5042], ["V", "1a", 0.6522, 0.3981, 0.9883], ["V", "1a", 0.8286, 0.2012, 0.4721], ["O", "1a", 0.0233, 0.4011, 0.2527], ["O", "1a", 0.2758, 0.3349, 0.6969], ["O", "1a", 0.4467, 0.2172, 0.2246], ["O", "1a", 0.6277, 0.9773, 0.6977], ["O", "1a", 0.746, 0.8005, 0.222], ["O", "1a", 0.8384, 0.5692, 0.7342]], "relaxed_in": "r²SCAN+U (U = 1 eV on V)", "starting_structure": "a calculated one from the Materials Project"}, "ground_state": {"method": "r²SCAN+U", "program": "dft", "energy_above_hull_meV_per_atom": 95, "magnetic_order": "ferromagnetic"}, "notes_on_the_results": {"notes": ["The second strongest line, at 541 cm⁻¹, is 98% as strong as the strongest, so a small error could make them change places.", "The Born charges, as means over directions and each element's atoms, are 2.09 for Mg, 3.50 for V and −2.10 for O. A line's dipole needn't follow from the mean Born charges, since their principal values run from 1.49 to 2.67 for Mg, from 1.66 to 5.09 for V and from −4.41 to −0.49 for O.", "The remaining notes are on the crystal's structure and ground state.", "Another structure of this formula, one from the Materials Project in space group P1 too but with its atoms arranged differently, lies 17 meV per atom below the crystal."]}, "run_times": {"this_property": ["r²SCAN+U finite-difference Γ-point phonons with their ground state (10 atoms, 360 k-points, spin-polarised): 52 min on 16 vCPUs (AMD EPYC).", "r²SCAN+U single point with Berry-phase polarisation, 61 runs (10 atoms, 448 k-points, spin-polarised): 71 s to 2.4 min each on 16 vCPUs (AMD EPYC), summing to 1.7 h.", "HSE06 single point (10 atoms, 80 k-points, spin-polarised): 6.3 min on 16 vCPUs (AMD EPYC).", "HSE06 DFPT permittivity and Born charges with their ground state (10 atoms, 80 k-points, spin-polarised): 23 min on 32 vCPUs (AMD EPYC).", "Together these used 56 vCPU-hours."]}}